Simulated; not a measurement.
{"formula": "CsNpF6", "space_group": "R-3", "property": "phonon spectrum", "method": {"name": "harmonic phonons by finite displacements in r²SCAN", "program": "The DFT code for the forces and phonopy 4.13 for the interpolation, with our own scripts for the force constants and sums"}, "notes": ["The force constants are from frozen waves at 8 distinct wavevectors, on a superlattice that is at least 10 Å across.", "Its magnetic state has less symmetry than its space group, as has any distortion that comes with it, which can split modes, and where it makes two kinds of one named point, the softer is listed.", "The LO–TO splitting is from Born charges and ε∞ found by perturbation theory with PBEsol+U, on the crystal as relaxed in PBEsol+U, with a U of 4 eV on Np, so the longitudinal modes and the highest frequency are less sure than the rest.", "The zone's boundary is listed only where a wave doubles the cell.", "The dispersion's lines are in the reciprocal axes of the conventional cell, and run from Γ up to the wave that doubles the primitive cell. A point with * is interpolated, which is least sure for the lowest branches, and can make a real mode imaginary. At ζ = 0 the longitudinal modes have their shift for that direction. The moments make some equivalent directions unlike. Each line is only one of those, and its indices don't say which.", "A negative frequency is an imaginary one.", "Wavevectors q are in the reciprocal axes of the conventional cell.", "The vibrations are calculated without spin–orbit coupling, which can shift them with such heavy atoms.", "We haven't tested the vibrations of any compound of Np, Pu, Am or Cm against measurement.", "The remaining notes are on the crystal's structure and ground state.", "A partly filled 5f shell has several states in r²SCAN, and a calculation can end in one that is up to 0.1 eV per atom above the lowest, with another gap and another ranking of the magnetic orders.", "The ground state's moments on neptunium are the spins alone, without the orbital moments that spin–orbit coupling brings. The real moments on neptunium, and their order, may be quite different, or they may vanish.", "r²SCAN puts the filled 5f levels of neptunium too high and the empty ones too low, so the real gap may be much wider than r²SCAN's, as it was by 1.5 to 2 eV in our tests of three dioxides.", "With spin–orbit coupling a gap in r²SCAN is usually too narrow, so it needn't be nearer the real one than the gap without.", "r²SCAN can choose the wrong magnetic order, or give one to a crystal that really has none."], "caution": "Some of these results are doubtful; see the notes after them.", "values": {"has_imaginary_modes": null, "most_imaginary_frequency_cm-1": null, "most_imaginary_at": null, "highest_frequency_cm-1": null, "optical_frequencies_at_gamma_cm-1": null, "frequencies_at_zone_boundary_cm-1": null, "dispersion_cm-1": null, "density_of_states": null, "mean_frequency_cm-1": null, "zero_point_energy_meV_per_atom": null, "vibrational_entropy_J_per_K_mol_atoms": null, "isochoric_heat_capacity_J_per_K_mol_atoms": null}, "structure": {"cell": {"a": 8.015, "c": 8.286}, "sites": [["Cs", "3a", 0, 0, 0], ["Np", "3b", 0, 0, 0.5], ["F", "18f", 0.0465, 0.2269, 0.6486]], "relaxed_in": "r²SCAN", "starting_structure": "a calculated one, made by putting other elements into a structure from the Materials Project or the Crystallography Open Database and relaxing it with the learned potential PET-OMat"}, "ground_state": {"method": "r²SCAN", "program": "dft", "energy_above_hull_meV_per_atom": 0, "magnetic_order": "ferromagnetic", "kind_of_order_is_decided_in_this_method": false}, "notes_on_the_results": {"notes": ["Harmonic force constants are symmetric, but those from this crystal's frozen waves depart from that by up to 2 eV/Å², where under 0.01 is usual. So the waves' forces are unsound, perhaps because the electrons didn't keep one state as the atoms moved, and they don't show whether the crystal would distort. None of the spectrum's numbers counts as a value.", "There are imaginary modes at 6 of the 8 wavevectors that were calculated. The lowest calculated mode is 195i cm⁻¹ at q = (1/2, 0, 1/2). It has 89% of its kinetic energy on F and 11% on Cs. F moves furthest.", "The optical frequencies at Γ are without the shift of the longitudinal modes, which takes none above the highest.", "The sums over the modes don't count as values, since they need every mode to be real. With every imaginary mode, which is 7.0% of all, taken as a real one of the same size, the sums over the zone give a mean frequency of 220 cm⁻¹, a zero-point energy of 40.9 meV per atom, and at 298 K an entropy of 34.8 and a heat capacity of 21.9 J/(K·mol of atoms). The lowest gap in the spectrum runs from 315 to 416 cm⁻¹.", "The forces are those of its calculated ferromagnetic order at 0 K.", "The remaining notes are on the crystal's structure and ground state.", "The magnetic order is undecided, since the lowest states are too close to rank with confidence.", "A distortion to a lower symmetry strains the crystal by up to 2.8% and shifts atoms by up to 0.04 Å, which is averaged out in the structure that is given."], "on_the_method": {"known_error": "This calculation's forces are unsound, so the errors that the method had in our tests don't apply to it."}}, "run_times": {"this_property": ["r²SCAN single point, 124 runs (spin-polarised): from 26 s (8 atoms, 192 k-points) to 5.0 min (16 atoms, 96 k-points) on 16 vCPUs, summing to 4.7 h.", "PBEsol+U single point, 4 runs (8 atoms, spin-polarised): from 12 s (36 k-points, light settings) to 89 s (60 k-points) on 4 vCPUs (Intel Xeon), summing to 2.2 min.", "PBEsol+U search for the lowest filling of the orbitals, 2 runs (8 atoms, 16 k-points, spin-polarised, light settings): 12 to 58 s each on 4 vCPUs (Intel Xeon).", "PBEsol+U relaxation, 2 runs (8 atoms, spin-polarised): 45 s (250 k-points, 3 steps) and 95 s (60 k-points, 16 steps) on 16 vCPUs (Intel Xeon).", "PBEsol+U single point with band energies, 2 runs (8 atoms, 250 k-points, spin-polarised): 11 s (bands at 73 k-points) and 34 s (bands at 217 k-points) on 16 vCPUs (Intel Xeon).", "PBEsol+U DFPT permittivity and Born charges with their ground state (8 atoms, 5×5×5 k-mesh, spin-polarised): 56 s on 16 vCPUs (Intel Xeon).", "phonopy, phonon spectrum and thermal properties from given force constants (8 atoms): 3 s on 4 vCPUs (AMD EPYC).", "phonopy, phonon density of states from given force constants (8 atoms): 2 s on 4 vCPUs (AMD EPYC).", "phonopy, phonon dispersion from given force constants (8 atoms): 2 s on 4 vCPUs (AMD EPYC).", "Together these used 76 vCPU-hours."]}}